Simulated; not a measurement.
{"property": "capture of carriers at a defect's level", "host": "4H-SiC", "formula": "SiC", "space_group": "P6_3mc", "defect": "P on a site of Si next to an interstitial H", "symbol": "P_Si–H_i", "level": "(+2/+1)", "lies_on": "the hexagonal site of Si", "method": "Every value is calculated by DFT, and not measured, in our plane-wave PAW DFT code. Each is under its method's name: the screened hybrid HSE06; DD-r²SCAN, which is r²SCAN with a share of 1/ε∞ = 0.151 of unscreened exact exchange; the middle-range hybrid HISS; or plain r²SCAN, whose gap is too narrow. The cell has 160 sites, on r²SCAN's lattice, with a shifted 2×2×2 k-mesh and smooth cutoffs centred on 480 eV (HSE06 and HISS) and 510 eV (DD-r²SCAN and r²SCAN). Each charge's start came from a search of many sites, shapes and spins in r²SCAN and HSE06, on an earlier build. HSE06 relaxed those starts. To find two states that a downhill path joins, one charge's structure is then given the other charge and relaxed. Each method relaxed both states at those spins, and followed each along the line through the minima, with closed shells kept unpolarised. Lower electronic states were searched for at both minima's structures, and not at the other points. The points take a looser SCF tolerance than the default, which moved a test's energy by under 0.2 meV. Where the carrier leaves its orbital on the defect, the difference of the two curves is extended as a straight line. Levels have Kumagai and Oba's correction (Phys. Rev. B 89, 195205), and count from that method's own band edges. The ions beyond the cell are added, as a second vibration that a point charge displaces, to the relaxation energies, Huang–Rhys factors, light, barriers and cross-sections. Cross-sections follow Alkauskas, Yan and Van de Walle (Phys. Rev. B 90, 075202), on each method's anharmonic curves. All take HSE06's electron–phonon coupling with the bands within 26 meV of the edge, uncorrected for the cell's charge, and a point charge's Sommerfeld factor at HSE06's harmonic mean mass. That analysis is by our own code. There is no spin–orbit coupling, dispersion term, vibrational entropy or narrowing of the gap by vibrations.", "lab_check": {"result": "This kind missed most of the marks that were set before it was compared with measurements. Only its levels passed. The figures are HSE06's, mostly for Si, Ge and GaN, and no gate oxide or silicon nitride was checked.", "levels": "Passed in HSE06 and DD-r²SCAN, and missed in the other two. 55 of 57 were found, and missed by 0.13 eV on average (10% of the gap), and by up to 0.67. DD-r²SCAN's missed by 0.13, HISS's by 0.18 and r²SCAN's by 0.28. Differences within a host missed by 0.14 eV, which is 90% of their mean size, though those over 0.2 eV had the right sign in 93% of pairs. The only three in oxides (Ga₂O₃ and ZnO) were all about 0.4 eV too shallow (34 to 71% of their depth). HSE06's gaps of GaN and AlN are 8% too narrow, and the other hybrids' 5 to 16% too wide. Oxides' gaps may be further off.", "relaxation_energies": "Missed. 20 were too large by 0.17 eV on average (53% of the measured mean), as an offset and not a factor, and the other hybrids' were larger still. In GaN about 0.07 eV of that comes from how the measured ones are defined. Changes within a host were good to 28%, and those over 0.1 eV had the right sign in 96% of pairs. Ten phonon energies were 37% too low, largely as they leave out the ions beyond the cell.", "light": "Missed. All 16 energies were too low, by 0.45 eV on average (17%; DD-r²SCAN's missed by 12% and HISS's by 11%) and by up to 1.3 in ZnO, though changes over 0.2 eV within a host all had the right sign. Ten widths in GaN were within 11% on average, but their order was unreliable.", "cross_sections": "Missed badly. 30 of 44 got a value. The 16 that release under three times their relaxation energy were off by a median factor of 10, and by up to 10⁵. The other 14 were off by a median factor of about 6,000, and by up to 10¹⁰ or more, nearly all too low, as were all 7 at attractive centres.", "barriers": "Missed. The cross-sections' own had a value for only 11, which missed by 0.02 eV on average, or as much as their size. Of the 16 classical barriers on the curves, 8 were under 0.1 eV, and the rest were 0.12 to 2.3 eV. So a high barrier or a small cross-section here doesn't show that the real capture is slow."}, "known_error": "A random sample, of 69 levels of 25 defects, was repeated in HSE06 in a cell about twice as large, at one k-point. In gaps over 2 eV the levels moved by 0.3% of the gap on average, the relaxation energies by 1.5% of their mean and the barriers by 5% of theirs. In narrower gaps those were 1.3%, 7% and 27%, the last mostly in a few cases. Cross-sections typically moved under twofold, but at worst by over 10⁵ (in Ge). By the later, fuller set of those repeats, about one in nine distances between the minima, and one in seven Huang–Rhys factors, moved by 10% or more. Searching 26 crossings in all coordinates changed their barriers by about 20% of their mean, and lowered 5 by over 0.1 eV. In a small cell, VASP's HSE06 repeated 172 sums of the two relaxation energies to 0.3% of their mean in the wider gaps, and to 0.5% in the narrower. In one more it ended in another electronic state, and was 55% higher. A barrier that rests on an extended curve is rough. Searching 61 defects again, with three times the random moves, found a lower state at 7 of their 183 stable charges (4%).", "definitions": "Q is the mass-weighted distance along the straight line from the higher charge's minimum (x = 0) to the lower's (x = 1). A charge's relaxation energy is its energy at the other's structure above its own minimum. Its phonon energy is from the cell's curvature along Q about that minimum, and its Huang–Rhys factor counts the phonons in its relaxation. A barrier on the curves is the least classical energy at which the two states meet, with the carrier at its band's edge. Tunnelling or a crossing off the line can make a real activation energy far lower, and a repulsive centre's field adds to it. Marcus's is (released − λ)²/4λ, for the mean relaxation energy λ, where the two are within twofold. A capture is inverted if it releases more than the final charge's relaxation energy. Light's energies are vertical ones, between the level and that band's edge. They're given where they lie in the gap and both charges keep the carrier on the defect, and don't show that it glows. A width is at half height, for a Gaussian. It takes one vibration along the line for all those in the cell, and so is narrower than they would give wherever soft and stiff ones both take part. A cross-section is for direct capture by many phonons alone, into one final structure, and is the coefficient over √(3kT/m), with the density-of-states mass. It leaves out capture through excited or hydrogen-like states, other vibrations, Auger capture and light, so a real one can be far larger. The carrier is taken to be in its band, though many oxides trap holes by themselves. A host's atom between the sites, with an empty site beside it, has sometimes just swung aside by about 1 Å, with its bonds whole. A small v is a vacancy.", "notes_with_values_in_HSE06_unless_they_name_another_method": ["Some of these results are doubtful; see the notes after them."], "band_gap_eV": {"HSE06": 3.14, "DD-r²SCAN": 3.5, "HISS": 3.68, "r²SCAN": 2.61}, "level_above_valence_band_eV": {"HSE06": 1.67, "DD-r²SCAN": 1.68, "HISS": 1.93, "r²SCAN": 1.15}, "distance_between_the_minima_u½Å": {"HSE06": 4.11, "DD-r²SCAN": 4.06, "HISS": 4.32, "r²SCAN": 4.06}, "longest_move_of_an_atom_Å": {"HSE06": 1.38, "DD-r²SCAN": 1.38, "HISS": 1.3, "r²SCAN": 1.35}, "part_of_each_relaxation_energy_from_ions_beyond_the_cell_eV": 0.09, "states": [{"charge": 2, "net_spin_μB": 0, "structure_in_HSE06": "One P lies on a 4-fold site of Si, with 4 C at 1.80 to 1.85 Å and 1 H at 2.26 Å. One H lies between the sites, with 1 C at 1.12 Å. Those two atoms are 2.26 Å apart.", "relaxation_energy_eV": {"HSE06": 1.43, "DD-r²SCAN": 1.37, "HISS": 1.54, "r²SCAN": 1.22}, "phonon_energy_meV": {"HSE06": 119, "DD-r²SCAN": 121, "HISS": 122, "r²SCAN": 118}, "Huang_Rhys_factor": {"HSE06": 12.0, "DD-r²SCAN": 11.0, "HISS": 13.0, "r²SCAN": 10.0}}, {"charge": 1, "net_spin_μB": 1, "structure_in_HSE06": "One P lies 0.66 Å from a 4-fold site of Si, with 1 H at 1.75 Å and 3 C at 1.77 Å. One H lies between the sites, with 1 C at 1.09 Å. Those two atoms are 1.75 Å apart.", "relaxation_is_a_rough_one_from_an_extended_curve_in": "HSE06, DD-r²SCAN, HISS and r²SCAN", "relaxation_energy_eV": {"HSE06": 1.65, "DD-r²SCAN": 1.88, "HISS": 1.94, "r²SCAN": 1.62}, "phonon_energy_meV": {"HSE06": 112, "DD-r²SCAN": 114, "HISS": 114, "r²SCAN": 111}, "Huang_Rhys_factor": {"HSE06": 15.0, "DD-r²SCAN": 16.0, "HISS": 17.0, "r²SCAN": 14.0}}], "electron_capture": {"reaction": "P_Si–H_i(+2) + e⁻ → P_Si–H_i(+1)", "centre": "attractive", "energy_released_eV": {"HSE06": 1.47, "DD-r²SCAN": 1.82, "HISS": 1.75, "r²SCAN": 1.46}, "barrier_rests_on_an_extended_curve_in": "HSE06, DD-r²SCAN, HISS and r²SCAN", "barrier_on_the_curves_eV": {"HSE06": "0.1 to 0.3, by where the extension begins", "DD-r²SCAN": "0.0 to 0.1, by where the extension begins", "HISS": "0.1 to 0.3, by where the extension begins", "r²SCAN": "0.0 to 0.3, by where the extension begins"}, "Marcus's_barrier_eV": {"HSE06": 0.0, "DD-r²SCAN": 0.01, "HISS": 0.0, "r²SCAN": 0.0}, "absorbed_light_that_frees_the_carrier_eV": {"HSE06": 2.9, "DD-r²SCAN": 3.18, "HISS": 3.29}, "no_cross_section": "The curves give none."}, "hole_capture": {"reaction": "P_Si–H_i(+1) + h⁺ → P_Si–H_i(+2)", "centre": "repulsive", "energy_released_eV": {"HSE06": 1.67, "DD-r²SCAN": 1.68, "HISS": 1.93, "r²SCAN": 1.15}, "barrier_on_the_curves_eV": {"r²SCAN": 0.01}, "Marcus's_barrier_eV": {"HSE06": 0.0, "DD-r²SCAN": 0.0, "HISS": 0.01, "r²SCAN": 0.01}, "emitted_light_eV": {"HSE06": 0.24, "DD-r²SCAN": 0.32, "HISS": 0.39}, "its_width_at_0_K_eV": {"HISS": 0.26}, "no_cross_section": "No usable electron–phonon coupling was obtained."}, "agreement_between_methods": {"the_level_lies": {"in the gap's upper half": "HSE06 and HISS", "in the gap's lower half": "DD-r²SCAN and r²SCAN"}, "the_electron's_capture_is": {"not inverted": "HSE06, DD-r²SCAN, HISS and r²SCAN"}, "the_hole's_capture_is": {"inverted": "HSE06, DD-r²SCAN and HISS", "not inverted": "r²SCAN"}, "range_of_λ_among_the_hybrids_as_percent_of_its_mean": 12}, "atoms_in_HSE06": {"orbital_that_takes_the_carrier": "By Löwdin's projections at x = 0.5 and one k-point, which can make like atoms differ, it has 44% on P1 (mostly p) and 9% on C1 (mostly p), and 4% on the half of the atoms that is furthest from the defect.", "bonds_and_near_distances_that_change_most_Å_from_+2_to_+1": ["C1–P1 1.849 → 2.835", "C1–Si1 2.076 → 1.858", "Si2–C1 2.071 → 1.858", "C1–Si3 1.989 → 1.858", "Si1–C7 1.823 → 1.882", "Si2–C8 1.823 → 1.882"], "columns": "atom | place at x = 0, in Å from the defect's middle | move to x = 1, in Å | moments at x = 0 and 1, in μB | Bader charges likewise", "nearest_atoms": ["H1 | -0.50 -0.28 0.98 | 0.99 0.56 -0.79 | 0.00 0.01 | 0.06 -0.07", "P1 | 0.50 0.28 -0.98 | -0.01 0.00 -0.58 | 0.00 0.35 | 2.56 1.93", "C1 | 0.47 0.27 0.87 | 0.02 0.01 0.41 | 0.00 0.05 | -2.06 -2.12", "C2 | 1.98 1.14 -1.52 | 0.05 0.03 -0.06 | 0.00 0.05 | -2.62 -2.58", "C3 | 0.49 -1.44 -1.52 | -0.01 -0.06 -0.05 | 0.00 0.05 | -2.60 -2.58", "C4 | -1.00 1.14 -1.52 | -0.05 0.02 -0.06 | 0.00 0.05 | -2.60 -2.58", "Si1 | -1.15 1.30 1.66 | 0.07 -0.12 0.04 | 0.00 0.01 | 2.84 2.88", "Si2 | 0.55 -1.65 1.66 | -0.06 0.12 0.04 | 0.00 0.01 | 2.84 2.88", "C5 | -2.58 0.29 1.00 | 0.00 -0.01 0.00 | 0.00 0.00 | -2.84 -2.85", "C6 | -1.04 -2.38 1.00 | -0.01 0.01 0.00 | 0.00 0.00 | -2.84 -2.85", "Si3 | 2.05 1.18 1.65 | 0.00 0.00 0.05 | 0.00 0.01 | 2.86 2.88", "C7 | -1.05 2.99 0.98 | 0.01 -0.06 0.02 | 0.00 0.00 | -2.86 -2.85", "C8 | 2.06 -2.41 0.98 | -0.04 0.03 0.02 | 0.00 0.00 | -2.86 -2.85"]}, "curves_in_HSE06": {"columns": "x | Q in u½Å | the cell's energy in eV above its own minimum, of P_Si–H_i(+2) | of P_Si–H_i(+1). Brackets mark a point that the curve leaves out, as one charge's electrons are changing their state there or before it, and a dash one that wasn't obtained.", "points": ["-0.33 | -1.35 | 2.621 | –", "-0.24 | -0.98 | 1.390 | –", "-0.15 | -0.62 | 0.578 | (1.691)", "-0.07 | -0.27 | 0.120 | (1.276)", "0.00 | 0.00 | 0.000 | (1.164)", "0.10 | 0.41 | 0.309 | (1.467)", "0.20 | 0.82 | 1.297 | 2.288", "0.30 | 1.23 | 2.875 | 3.513", "0.40 | 1.64 | 4.536 | 4.737", "0.50 | 2.05 | 5.427 | 5.184", "0.60 | 2.46 | 5.022 | 4.404", "0.70 | 2.88 | 3.702 | 2.815", "0.80 | 3.29 | 2.334 | 1.264", "0.90 | 3.70 | 1.506 | 0.295", "1.00 | 4.11 | 1.338 | 0.000", "1.07 | 4.38 | 1.532 | 0.109", "1.16 | 4.77 | 2.086 | 0.546", "1.27 | 5.22 | 3.000 | 1.325", "1.41 | 5.80 | 4.332 | 2.506"]}, "host_crystal": {"primitive_cell_Å": ["3.0779 0.0000 0.0000", "-1.5390 2.6655 0.0000", "0.0000 0.0000 10.0772"], "supercell_matrix": [[0, 4, 0], [2, -1, -1], [-5, -2, 0]], "nearest_image_Å": 12.3, "means_over_directions_in_r²SCAN": {"optical_permittivity": 6.64, "static_permittivity": 10.0, "mean_longitudinal_optical_phonon_meV": 121}, "masses_of_one_band_and_valley_in_HSE06": {"electron": {"density_of_states": 0.35, "harmonic_mean": 0.34}, "hole": {"density_of_states": 1.6, "harmonic_mean": 0.68}}}, "notes_on_the_results": {"notes_with_values_in_HSE06_unless_they_name_another_method": ["This P_Si–H_i(+2) lies 0.16 eV above the lowest that was found at that charge, which lies on the quasi-cubic site of Si. The level between the two charges' lowest states, which needs a change of site, is at 1.83 eV from the valence band's edge.", "P_Si–H_i(+1) is never the lowest charge (a negative U), by at least 0.48 eV: +2 and 0 are equal at 1.35 eV from the valence band's edge, though their lowest states and its own aren't all on one kind of site.", "In the search for starts this pair at +2 lay above its separated parts at every Fermi level, so there it isn't bound, and would last only while they can't move.", "In HSE06, DD-r²SCAN, HISS and r²SCAN a curve has a hump between the minima, so the straight line is a poor path, and its barriers, phonon energies and cross-sections may be far off.", "In HISS an atom ended over 0.25 Å from its start, so the values are for another structure than HSE06's."]}, "run_times": ["HSE06 relaxation and search for lower electronic states in our DFT code, 4 runs (161 atoms): 23 to 37 s each on one H100.", "HSE06 in our DFT code: both charges' relaxations, the points of both curves, and the searches for lower electronic states (161 atoms): 280 s on one H100.", "HSE06 relaxation of the perfect supercell, and band edges in the primitive cell, in our DFT code (160 atoms): 14 s on one H200.", "HSE06 electron–phonon couplings with the band edges in our DFT code (161 atoms): 99 s on one H100.", "DD-r²SCAN in our DFT code: both charges' relaxations, the points of both curves, and the searches for lower electronic states (161 atoms): 348 s on one H100.", "DD-r²SCAN relaxation of the perfect supercell, and band edges in the primitive cell, in our DFT code (160 atoms): 15 s on one H200.", "HISS in our DFT code: both charges' relaxations, the points of both curves, and the searches for lower electronic states (161 atoms): 484 s on one H100.", "HISS relaxation of the perfect supercell, and band edges in the primitive cell, in our DFT code (160 atoms): 38 s on one H200.", "r²SCAN in our DFT code: both charges' relaxations, the points of both curves, and the searches for lower electronic states (161 atoms): 2,617 s on 32 vCPUs (AMD EPYC 9755).", "r²SCAN relaxation of the perfect supercell, and band edges in the primitive cell, in our DFT code (160 atoms): 17 s on 32 vCPUs (AMD EPYC)."]}